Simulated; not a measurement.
{"formula": "NiPd2Sn6", "space_group": "P2_1/c", "property": "Mössbauer parameters", "of": {"nucleus": "119Sn"}, "method": {"name": "r²SCAN", "program": "dft", "known_error": "In our tests its isomer shifts missed 27 measured ones by 0.12 mm/s on average, and its splittings were typically a quarter off, and too large for tin(II)."}, "notes": ["The parameters are for atoms at rest. Velocities are for the γ ray of 23.87 keV. The splitting has the sign of eQVzz, for the excited level's tabulated quadrupole moment Q of −132 mb (Stone, IAEA, INDC(NDS)-0833, 2021). A site's number counts its element's sites in the structure's order.", "The isomer shift is against CaSnO₃ or SnO₂, from the density at the nucleus by a straight line that is fitted to the measured shifts of 27 sites. How well it ranks similar crystals hasn't been tested.", "Spin–orbit coupling is left out, which can move the gradients at and beside Sn. In our tests it moved some heavy elements' by next to nothing, and Bi's in Bi₂Se₃ by over half.", "The remaining notes are on the crystal's structure and ground state.", "r²SCAN puts grey tin, the reference for Sn, about 0.1 eV per atom too far below white tin, the metal (against the real difference in Mehl et al., arXiv:2010.07168). So a metal's formation energy can be about 0.1 eV too high for each Sn atom, as our fit to measured intermetallics also finds, with a wide scatter. That changes its energy above the hull only where elemental Sn is a competing phase."], "structure": {"cell": {"a": 6.872, "b": 6.597, "c": 10.763, "beta": 128.32}, "sites": [["Ni", "2a", 0, 0, 0], ["Pd", "4e", 0.2299, 0.1707, 0.7411], ["Sn", "4e", 0.0863, 0.1649, 0.4224], ["Sn", "4e", 0.2865, 0.656, 0.4457], ["Sn", "4e", 0.4051, 0.5464, 0.7789]], "relaxed_in": "r²SCAN", "starting_structure": "a calculated one from the Alexandria database"}, "values": {"sites": {"Sn1": {"isomer_shift_mm_per_s": 2.33, "quadrupole_splitting_mm_per_s": 1.36, "Vzz_1e21_V_per_m2": -15.8, "asymmetry": 0.49, "Vzz_axis": "at 13° to its shortest bond (to Ni)"}, "Sn2": {"isomer_shift_mm_per_s": 2.3, "quadrupole_splitting_mm_per_s": 1.04, "Vzz_1e21_V_per_m2": -12.3, "asymmetry": 0.39, "Vzz_axis": "towards a neighbouring Ni"}, "Sn3": {"isomer_shift_mm_per_s": 2.29, "quadrupole_splitting_mm_per_s": 1.39, "Vzz_1e21_V_per_m2": -16.7, "asymmetry": 0.21, "Vzz_axis": "at 22° to its shortest bond (to Ni)"}}, "mean_isomer_shift_mm_per_s": 2.31}, "ground_state": {"method": "r²SCAN", "program": "dft", "energy_above_hull_meV_per_atom": 88, "magnetic_order": "none"}, "notes_on_the_results": {"notes": ["By Löwdin's projections, Sn1's valence shell holds 1.55 s and 2.51 p electrons, of which the p orbital along the axis of Vzz holds 0.95 electrons, and the two across it 0.78 each on average; Sn2's valence shell holds 1.54 s and 2.53 p electrons, of which the p orbital along the axis of Vzz holds 0.91 electrons, and the two across it 0.81 each on average; Sn3's valence shell holds 1.53 s and 2.50 p electrons, of which the p orbital along the axis of Vzz holds 0.95 electrons, and the two across it 0.77 each on average. These counts move charge from anions to cations, so they compare only between sites with like neighbours, and to about 0.03 electron. In our tests an imbalance of under 0.2 electron followed the gradient poorly. In a few test crystals an s electron was worth about +3.6 mm/s of shift, and a p electron −0.4."]}, "run_times": {"this_property": ["r²SCAN single point with electric field gradients, 2 runs (18 atoms): 26 s (240 k-points) and 60 s (490 k-points) on 16 vCPUs (Intel Xeon).", "r²SCAN single point (18 atoms, 224 k-points): 48 s on 16 vCPUs (Intel Xeon).", "Together these used 36 vCPU-minutes."]}}